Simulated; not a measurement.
{"formula": "Sr3Sn2O7", "space_group": "Cmcm", "property": "a calculation that gave no result", "of": {"calculation": "a search for hops corrected by DFT", "settings": {"ion": "Sr", "by": "vacancy", "directions": 3}}, "method": {"name": "a search for hops corrected by DFT, for the crystal as relaxed in r²SCAN", "program": "UPET 0.3.1, and the DFT code"}, "notes": ["The remaining notes are on the crystal's structure and ground state.", "The gap in r²SCAN is typically 20 to 30% too narrow, by our tests."], "structure": {"cell": {"a": 20.539, "b": 5.798, "c": 5.722}, "sites": [["Sr", "4c", 0, 0.2468, 0.25], ["Sr", "8g", 0.1868, 0.2387, 0.25], ["Sn", "8g", 0.0985, 0.7489, 0.25], ["O", "4c", 0, 0.6836, 0.25], ["O", "8e", 0.0843, 0, 0], ["O", "8e", 0.3898, 0, 0], ["O", "8g", 0.197, 0.8036, 0.25]], "relaxed_in": "r²SCAN", "starting_structure": "a calculated one from the Materials Project"}, "ground_state": {"method": "r²SCAN", "program": "dft", "energy_above_hull_meV_per_atom": 1, "magnetic_order": "none"}, "notes_on_the_results": {"notes": ["No barrier is given for Sr by vacancies in all three directions, since one candidate hop's saddle wasn't reached or wasn't sought, and the learned potential's rough energy halfway along it leaves open that this hop gives a lower path. The search ran in the learned potential PET-MAD, in a supercell of 96 atoms that repeats every 8.1 Å, with the crystal's lattice held. The vacancy is made by removing Sr²⁺, against a uniform background charge. In PET-MAD the perfect supercell is slightly unstable: relaxed from small random shifts, its atoms end up to 0.22 Å from their sites, and its energy falls by 1.5 meV per atom, or 0.14 eV in all. The hops are those of the distorted supercell, with one of each kind standing for the rest. As the potential relaxes it in this supercell, without DFT, the vacancy is lowest at Sr2. It is 0.31 eV higher at Sr1. Energies are counted from the vacancy's lowest form, and the potential's values, in the same supercell, are in brackets. Those values and all of the potential's other figures below come from structures that the potential relaxed and DFT didn't. The vacancy's hop calculated in r²SCAN is one from Sr2 to Sr1, of 3.84 Å along a, with its saddle at 3.49 eV (3.54). The potential's own energies, on structures that it relaxed and DFT didn't, give 3.54 eV in this supercell. Taken as they stand, DFT's give a path in all three directions at 3.49 eV. That figure fails a check, so it may be far off, and doesn't count as a value. The path also needs 2 other kinds of hop, with lower saddles, which only the potential calculated. In the supercell the potential has 1.14 eV for the saddle that limits its own easiest path, and on the same structures, with no atom moved, a second potential, PET-OMat, has 1.10 eV."]}, "run_times": {"this_calculation": ["The learned potential PET-MAD, relaxations and nudged elastic bands for a vacancy's hops, then single points of the smaller cell in PET-OMat (95 atoms, at least 8 paths, minima and saddles relaxed again with 287 atoms): 54 min on 16 vCPUs (AMD EPYC).", "The learned potential PET-MAD, finite-difference Hessian to precondition DFT's steps, 2 runs (95 atoms): 87 s to 2.4 min each on 4 vCPUs.", "r²SCAN single point, 4 runs (95 atoms, 1 k-point, charged cell): 35 to 90 s each on 4 vCPUs, summing to 3.5 min.", "Together these used 15 vCPU-hours."]}}